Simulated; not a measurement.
{"formula": "Cs3RbAu2Bi2", "space_group": "Pm", "property": "relaxed structure and formation energy", "method": {"name": "r²SCAN+rVV10", "program": "dft"}, "notes": ["The values with spin–orbit coupling rest on a further run, with no atom moved. All the others leave it out. In our tests on four compounds of Pb, formation energies lay 0.12 eV per atom below measured enthalpies on average without the coupling, and 0.03 below with it.", "The hull is built from a list of measured and predicted phases of these elements, in the same method. Most of those were relaxed by a learned potential and then loosely by DFT, which in a few left the potential's cell as it was.", "In our tests the cohesive energies of 22 transition metals missed by 0.4 eV per atom on average, and a compound carries its elements' errors in proportion.", "Without spin–orbit coupling, which lowers free atoms of Tl, Pb, Bi and Po, the cohesive energy is too high.", "A label such as Cs1 counts that element's sites, in the structure's order.", "The formation energy is relative to bcc Cs, bcc Rb, fcc Au and rhombohedral Bi.", "Our list of phases has no other structure of this formula, so none was compared."], "caution": "Some of these results are doubtful; see the notes after them.", "values": {"formation_energy_eV_per_atom": -0.523, "energy_above_hull_meV_per_atom": 0, "cohesive_energy_eV_per_atom": 2.51, "band_gap_eV": 1.15, "gap_is_direct": true, "least_direct_gap_eV": 1.15, "density_g_per_cm3": 6.48, "volume_Å3_per_atom": 41.52, "magnetic_order": "none", "formation_energy_with_spin_orbit_eV_per_atom": -0.501, "band_gap_with_spin_orbit_eV": 1.14, "least_direct_gap_with_spin_orbit_eV": 1.18, "dimensions_of_bonding": 3, "is_polar": true, "nearest_neighbours_Å": {"Au–Bi": 2.73, "Rb–Au": 3.58, "Cs–Au": 3.64}, "neighbours": {"Cs1": "4 Au (2 at 3.64 and 2 at 4.19 Å), 5 Cs (4 at 3.87 to 4.11 and 1 at 4.76 Å), 4 Bi (1 at 3.95, 1 at 4.10 and 2 at 4.35 Å) and 2 Rb at 4.71 Å [1 more Bi at 4.82 Å]", "Cs2": "2 Au at 3.67 Å, 4 Bi (1 at 3.79, 1 at 3.87 and 2 at 3.93 Å), 5 Cs (2 at 3.87 to 4.10 and 3 at 4.72 to 4.76 Å) and 2 Rb at 4.39 Å", "Cs3": "4 Au (2 at 3.68 and 2 at 4.09 Å), 3 Rb (1 at 3.83, 1 at 4.14 and 1 at 4.75 Å), 5 Bi at 3.98 to 4.76 Å and 4 Cs (2 at 4.11 and 2 at 4.72 Å)", "Rb": "2 Au at 3.58 Å, 4 Bi (1 at 3.80, 1 at 3.86 and 2 at 3.93 Å) and 7 Cs at 3.83 to 4.75 Å", "Au": "2 Bi at 2.73 and 2.74 Å (176° apart), 1 Rb at 3.58 Å, 2 Au at 3.59 and 3.62 Å and 5 Cs at 3.64 to 4.19 Å", "Bi1 and Bi2": "2 Au at 2.73 to 2.74 Å (82 to 83° apart), 6 Cs at 3.79 to 4.35 Å and 2 Rb at 3.80 to 3.93 Å [1 more Cs at 4.76 to 4.82 Å]"}, "lowest_mixture_of_other_formulas": [{"formula": "Cs2AuBi", "space_group": "Cmcm", "share_of_atoms": 0.75, "formation_energy_eV_per_atom": -0.536, "structure_is_by_analogy": true}, {"formula": "Rb2AuBi", "space_group": "Cmcm", "share_of_atoms": 0.25, "formation_energy_eV_per_atom": -0.485, "structure_is_by_analogy": true}], "energy_above_that_mixture_meV_per_atom": 0}, "structure": {"cell": {"a": 6.648, "b": 7.211, "c": 7.422, "beta": 110.99}, "sites": [["Cs", "1a", 0, 0, 0], ["Cs", "1a", 0.3528, 0, 0.6833], ["Cs", "1b", 0.0241, 0.5, 0.2719], ["Rb", "1b", 0.6793, 0.5, 0.5898], ["Au", "2c", 0.5082, 0.251, 0.1429], ["Bi", "1a", 0.7494, 0, 0.4089], ["Bi", "1b", 0.2841, 0.5, 0.865]], "relaxed_in": "r²SCAN+rVV10", "before_relaxation": {"source": "a calculated one from the Open Quantum Materials Database", "space_group": "Pm", "cell": {"a": 7.048, "b": 7.231, "c": 7.207, "beta": 109.42}, "sites": [["Cs", "1a", 0, 0, 0], ["Cs", "1a", 0.3407, 0, 0.665], ["Cs", "1b", 0.005, 0.5, 0.3174], ["Rb", "1b", 0.6666, 0.5, 0.6507], ["Au", "2c", 0.501, 0.2504, 0.1645], ["Bi", "1a", 0.7574, 0, 0.4208], ["Bi", "1b", 0.2559, 0.5, 0.8966]]}}, "notes_on_the_results": {"notes": ["DFT reaches this structure both by itself and after a learned potential has taken the relaxation's first steps. No distortion of lower symmetry was looked for, except any that an order of spins or orbitals brings, so the crystal may be unstable against one.", "The crystal's relaxation moved far from the starting structure.", "No moments survive from a start with parallel spins.", "The band gap is direct, at Γ.", "Spin–orbit coupling narrows the gap in r²SCAN+rVV10 little, if at all. In our tests on such compounds of Pb, Bi or Po, that gap was typically 20 to 30% narrower than HSE06's, which may itself be too wide."], "on_the_method": {"known_error": "On compounds with a large volume per atom in our tests, it missed measured formation enthalpies by 0.06 eV per atom and volumes by 1.7% on average. Its competing phases and elements may have used any of our builds. Put on one zero, their energies agreed within 0.13 meV per atom in nine of ten, but about one magnetic run in fifty ended in another state."}}, "run_times": {"relaxation_and_ground_state": ["The learned potential PET-MAD, first guess at the structure, which DFT may not use (8 atoms): 26 s on 4 vCPUs (AMD EPYC).", "r²SCAN+rVV10 single point, 3 runs (8 atoms): from 18 s (3×3×3 k-mesh) to 52 s (36 k-points, spin-polarised) on 4 vCPUs (Intel Xeon), summing to 2.0 min.", "r²SCAN+rVV10 relaxation, 2 runs (8 atoms): 24 s (36 k-points, 7 steps) and 40 s (120 k-points, 5 steps) on 16 vCPUs (Intel Xeon).", "r²SCAN+rVV10 relaxation, 2 runs (8 atoms, 3×3×3 k-mesh): 27 s (2 steps) and 49 s (6 steps) on 4 vCPUs (Intel Xeon).", "r²SCAN+rVV10 single point with band energies (8 atoms, 36 k-points, bands at 75 k-points): 15 s on 16 vCPUs (Intel Xeon).", "r²SCAN+rVV10 single point with band energies (8 atoms, 36 k-points, bands at 15 k-points): 32 s on 4 vCPUs (Intel Xeon).", "r²SCAN+rVV10+SOC single point with band energies (8 atoms, 3×3×3 k-mesh, bands at 13 k-points): 25 s on 16 vCPUs (Intel Xeon).", "r²SCAN+rVV10+SOC single point with band energies (8 atoms, 3×3×3 k-mesh, with a search for the band edges over many further k-points): 31 s on 16 vCPUs (Intel Xeon).", "Together these used 53 vCPU-minutes."]}}